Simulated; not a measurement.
{"formula": "Zr2PtAl3", "space_group": "P6_3/mmc", "property": "electric field gradients and quadrupole couplings", "method": {"name": "r²SCAN", "program": "dft", "known_error": "These runs use the DFT code's usual PAW data, as the ground state did."}, "notes": ["The gradients are for atoms at rest. Vzz is the tensor's principal value of largest size. A coupling is the size of eQVzz/h, for the isotope's tabulated quadrupole moment Q (Stone, IAEA, INDC(NDS)-0833, 2021).", "Spin–orbit coupling is left out, which can move the gradients at and beside Pt. In our tests it moved some heavy elements' by next to nothing, and Bi's in Bi₂Se₃ by over half.", "We haven't compared a gradient at Pt with measurement, so the known error doesn't cover it."], "caution": "Some of these results are doubtful; see the notes after them.", "values": {"sites": {"Zr": {"Vzz_1e21_V_per_m2": -1.07, "asymmetry": 0.1, "isotope": "91Zr", "quadrupole_coupling_size_MHz": 4.54, "highest_NQR_line_MHz": 1.36}, "Pt": {"Vzz_1e21_V_per_m2": 9.8, "asymmetry": 0.11, "Vzz_axis": "along c"}, "Al": {"Vzz_1e21_V_per_m2": 1.21, "asymmetry": 0.54, "isotope": "27Al", "quadrupole_coupling_size_MHz": 4.29, "highest_NQR_line_MHz": 1.22}}}, "structure": {"cell": {"a": 5.327, "c": 8.396}, "sites": [["Zr", "4f", "1/3", "2/3", 0.0676], ["Pt", "2a", 0, 0, 0], ["Al", "6h", 0.831, 0.662, 0.25]], "relaxed_in": "r²SCAN", "starting_structure": "a calculated one from the Alexandria database"}, "ground_state": {"method": "r²SCAN", "program": "dft", "energy_above_hull_meV_per_atom": 0, "magnetic_order": "antiferromagnetic"}, "notes_on_the_results": {"notes": ["Among the atoms of Pt, Vzz lies along 2 different directions.", "By Löwdin's projections in the DFT code, Pt's d orbitals hold 8.95 electrons, and dxy + dx²−y² − (dxz + dyz)/2 − dz² is −0.01, with z along the axis of Vzz. These counts move charge from anions to cations, so they compare only between sites with like neighbours, and to about 0.03 electron. A positive imbalance makes Vzz more positive, but uneven p orbitals, which aren't counted, often outweigh it.", "The gradient at Pt is what is left of large parts that cancel.", "At Zr and Al, a coarser mesh of k-points may change the gradient by up to a quarter, or by 0.04 × 10²¹ V/m² where it is small.", "The gradients are those of the magnetic state, whose order, uneven filling of the orbitals or slight distortion can give a site a gradient or an asymmetry that the structure's symmetry forbids. Where it makes a site's atoms differ, the largest is given. Vzz runs from +1.13 to +1.21 at Al. An NQR line leaves out the hyperfine field of that order, which would split it.", "The remaining notes are on the crystal's structure and ground state.", "DFT often gives a metal weak moments that the real one lacks, so this one's may not be real.", "In its magnetic order, a distortion shifts atoms by up to 0.01 Å, which is averaged out in the structure that is given."]}, "run_times": {"this_property": ["r²SCAN single point with electric field gradients (24 atoms, 450 k-points, spin-polarised): 78 s on 16 vCPUs (Intel Xeon).", "r²SCAN single point with electric field gradients on a coarser k-mesh as a check (24 atoms, 224 k-points, spin-polarised): 2.1 min on 16 vCPUs (Intel Xeon).", "r²SCAN single point (24 atoms, 300 k-points, spin-polarised): 80 s on 16 vCPUs (AMD EPYC).", "Together these used 76 vCPU-minutes."]}}